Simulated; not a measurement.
{"formula": "CaMg3SiN4", "space_group": "I4_1/a", "property": "Bader charges", "method": {"name": "r²SCAN, with Bader's analysis of the density", "program": "our DFT code", "known_error": "In our tests on over 100 crystals, our DFT code's and VASP's mean charges of an element differed by 0.01 e in the median, and by about 0.3 e at most, in perchlorates, where our DFT code's match a calculation with all the electrons."}, "notes": ["A Bader charge is not an oxidation state: in a salt it's usually smaller, and in an alloy it also counts how the atoms share the space.", "Our own script averages the atoms' charges, and gives any maximum of the density on a bond between two like atoms of a non-metal or metalloid to those atoms.", "The remaining notes are on the crystal's structure and ground state.", "The gap in r²SCAN is typically 20 to 30% too narrow, by our tests."], "values": {"mean_charges_e": {"Ca": 1.5, "Mg": 1.68, "Si": 3.12, "N": -2.42}, "mean_basin_volumes_Å3": {"Ca": 12.9, "Mg": 5.1, "Si": 3.4, "N": 19.2}}, "structure": {"origin_choice": 2, "cell": {"a": 11.376, "c": 13.413}, "sites": [["Ca", "16f", 0.2255, 0.0148, 0.4037], ["Mg", "16f", 0.0067, 0.3841, 0.3221], ["Mg", "16f", 0.0155, 0.0886, 0.0605], ["Mg", "16f", 0.0294, 0.094, 0.5612], ["Si", "16f", 0.0399, 0.0693, 0.8032], ["N", "16f", 0.0398, 0.3992, 0.9137], ["N", "16f", 0.0539, 0.4289, 0.699], ["N", "16f", 0.0877, 0.4226, 0.1843], ["N", "16f", 0.0992, 0.42, 0.4537]], "relaxed_in": "r²SCAN", "starting_structure": "a measured one from the Crystallography Open Database"}, "ground_state": {"method": "r²SCAN", "program": "our DFT code", "energy_above_hull_meV_per_atom": 0, "magnetic_order": "none"}, "run_times": {"this_property": ["Our DFT code, r²SCAN single point with Bader charges (72 atoms, 4×4×4 k-mesh): 44 s on 16 vCPUs (AMD EPYC)."]}}